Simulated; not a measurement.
{"material": "amorphous SiO₂/largely crystalline HfO₂ with an oxide layer of Dy, at 10.9×10¹⁴ cations/cm²", "family": "thinner and thicker dipole layers between amorphous silica and largely crystalline hafnia", "design": {"dopant": "Dy", "codopant": null, "share": 50, "cations": 12}, "added_cations_1e14_per_cm2": {"Dy": 10.88}, "method": "Learned potentials made this structure. NEP89 quenched the two films, and PET-MAD relaxed them, and then, with every mass set to 25 u, melted the middle of the stack at 5000 K, held it at 3200 K for 4.5 ps, cooled it to 1400 K in 9 ps and then to 100 K, and relaxed it. r²SCAN in our DFT code at 500 eV (PAW, Γ point, dipole correction) then relaxed it for up to 12 steps, towards 0.12 eV/Å. Atoms tagged 0 stayed where the potentials put them, and those tagged 2 moved as one body. The undoped stacks' and crystalline oxides' values were calculated beforehand in our DFT code, with the same PAW files. A threshold shift is the vacuum step of a blank, which is the same stack with a layer of HfO₂, less this stack's. The learned potential is poor for open 4f shells, so it melted Y in place of Dy, and only the DFT relaxation tells the two apart. There Dy is trivalent, with its 4f electrons held in the core, so their levels are left out of the gap. The blank's layer has as many cations as this one. What HSE06 adds to the blank is taken from a blank with eight. No cell was tested for whether bonds still join the silica to the hafnia.", "check_against_measurements": "At this dose the method failed its check. With La, Al and Y, mean shifts from the blank were 0.37 V off, where predicting no shift gives 0.29, though the three came out in the measured order. From the stack with no layer, which wasn't the check's zero, they were 0.20 V off. The measured values were interpolated or scaled from other doses, and the other elements and quantities are unchecked at this one. Measured with Dy alone, in other stacks: about −0.25 V from a 1 nm cap, of which an unknown share reached the interface (Van Elshocht et al., Journal of Vacuum Science and Technology B 27, 209, 2009).", "limits": "There is no silicon channel, gate metal or fixed charge, and the layer was put at the interface by hand. The potentials have no explicit long-range electrostatics. PET-MAD's energies favour large dipoles more than r²SCAN's do, so it probably exaggerates differences between layers. The slab's free faces can set its gap. The melt's height is fixed by an assumed volume for each oxide, which the added thickness mostly repeats.", "note": "This is one small glass. Its step scatters from glass to glass by 0.6 to 1.2 V, depending on the layer, so only the mean of many is a prediction. A state's shares are as our DFT code divides it among the atoms, and another division would give other shares.", "caution": "Some of these results are doubtful; see the notes after them.", "zero_of_the_shifts": "The blank only adds HfO₂ to HfO₂, which should shift nothing, yet its vacuum step lies 0.41 ± 0.05 V from that of the stack with no layer, for an unknown cause. So the zero of these shifts is unsure by about that much, and those from the blank were mostly more negative than the measured ones.", "threshold_shift_of_all_cells_V": {"mean": -0.648, "standard_error": 0.07, "cells": 127, "mean_from_the_stack_with_no_layer": -0.243}, "r2SCAN": {"vacuum_step_hafnia_less_silica_eV": -1.271, "slab_gap_eV": 4.458, "highest_filled_state_shares": {"Si": 0.0, "O": 0.95, "Hf": 0.04, "Dy": 0.01}, "lowest_empty_state_shares": {"Si": 0.0, "O": 0.39, "Hf": 0.61, "Dy": 0.0}, "threshold_shift_V": -0.722, "largest_force_left_eV_per_angstrom": 0.099, "dopants": {"Dy": {"effective_coordination_number": 5.16, "oxygen_bond_angstrom": 2.261, "share_of_its_oxygens_on_Si": 0.34, "share_of_its_oxygens_on_Hf": 0.49}}, "Si_O_Si_bridges": 43, "oxygens_on_one_Si": 10, "O_O_bonds": 0}, "structure_from_the_learned_potentials": {"cell_angstrom": [10.5, 10.5, 31.0], "elements": "Si Si Si O O Si O Si O O O O O Si O Si O Si O O O Si O O Si O O O O O Si Si Si O Si Si O Si O O O O Si O Si O O O O O Si Si O O O Si Si O O O Si O O Si O O O O O O O O O O Hf O Hf Hf Hf O O Hf O O O O O O Hf Hf O Hf Hf O O Hf Hf O O Hf Hf Hf O O O Hf O Hf O Hf Hf O O O O O Hf O O Hf O O O O O O O O O O Hf O O O O O Hf O O Hf O O O Hf Dy O O O Dy O O Dy O O Dy Dy O O O Dy O Dy Dy Dy O Dy Dy O O O O Dy O O", "tags": "011111111000010101011101111100100011001111100111110000000001000010010111211122221121122112212122121221212111221211121122111121211211222121222221111111111111111111111111111111", "positions_angstrom": [[6.223, 4.49, 6.729], [5.254, 4.534, 9.37], [9.078, 2.203, 11.079], [2.387, 0.842, 12.774], [0.095, 7.837, 13.694], [2.403, 5.251, 9.97], [3.697, 4.994, 8.969], [9.132, 7.229, 13.294], [8.134, 7.206, 14.529], [4.187, 0.811, 6.078], [7.568, 8.087, 6.18], [6.368, 3.982, 8.257], [7.666, 4.291, 5.981], [5.648, 3.63, 14.242], [9.73, 7.758, 7.661], [3.329, 10.445, 11.836], [4.166, 2.169, 8.273], [7.092, 8.972, 12.004], [9.373, 4.705, 7.916], [9.879, 1.012, 11.775], [4.109, 9.337, 12.739], [5.024, 9.111, 14.065], [4.89, 8.663, 6.534], [9.116, 5.695, 12.664], [8.446, 4.333, 13.283], [5.781, 5.917, 9.97], [6.852, 4.61, 13.681], [3.92, 8.025, 9.631], [3.679, 10.112, 8.372], [10.27, 10.38, 7.389], [7.497, 0.185, 9.551], [9.988, 9.17, 8.403], [6.169, 7.696, 6.989], [6.127, 0.39, 8.554], [5.46, 7.48, 9.869], [4.175, 4.136, 11.882], [9.416, 6.224, 5.632], [9.2, 7.764, 6.127], [1.068, 4.97, 9.172], [4.322, 5.599, 12.501], [4.883, 4.713, 15.253], [6.062, 7.991, 11.266], [2.28, 8.322, 9.916], [8.571, 9.499, 9.08], [10.389, 3.931, 8.928], [8.341, 3.079, 12.262], [8.163, 1.64, 9.818], [9.918, 3.376, 10.336], [1.999, 6.802, 10.433], [1.648, 8.908, 17.856], [9.216, 4.729, 6.285], [3.746, 9.859, 6.752], [6.428, 7.874, 8.613], [5.076, 3.48, 6.124], [2.205, 9.547, 6.212], [0.645, 10.102, 6.056], [0.906, 2.618, 6.386], [0.977, 9.071, 9.023], [0.717, 1.18, 5.584], [5.144, 3.574, 10.674], [3.995, 2.358, 6.652], [5.842, 6.102, 6.691], [2.51, 2.918, 6.26], [4.596, 0.791, 9.035], [4.209, 0.661, 10.636], [0.59, 2.769, 8.006], [10.373, 3.712, 5.71], [2.192, 9.416, 11.145], [10.183, 8.895, 5.361], [8.609, 8.359, 12.165], [7.078, 10.276, 11.061], [4.569, 3.1, 13.127], [9.756, 4.711, 23.817], [4.398, 0.675, 21.932], [7.572, 4.08, 19.185], [3.01, 2.184, 16.857], [1.007, 0.576, 24.11], [6.256, 8.485, 25.207], [2.752, 3.238, 25.209], [6.256, 9.958, 23.818], [4.46, 5.948, 21.912], [9.748, 1.897, 21.469], [6.255, 1.986, 23.624], [1.064, 1.152, 22.031], [4.795, 8.38, 21.236], [4.504, 1.942, 25.582], [1.006, 1.946, 25.582], [7.793, 3.097, 20.987], [6.221, 1.925, 21.401], [9.756, 3.24, 25.21], [2.757, 9.961, 23.824], [9.62, 7.408, 21.5], [6.253, 3.237, 25.209], [9.782, 6.72, 16.762], [1.006, 7.194, 25.583], [9.759, 8.489, 25.211], [4.27, 9.993, 20.072], [2.756, 1.989, 23.624], [9.495, 9.18, 18.218], [4.506, 0.575, 24.109], [4.503, 5.823, 24.103], [8.761, 7.272, 18.365], [6.259, 7.235, 23.62], [0.001, 3.575, 20.812], [8.002, 1.942, 25.581], [0.752, 5.177, 19.93], [6.213, 5.643, 19.968], [2.853, 2.057, 21.474], [8.007, 7.192, 25.576], [1.005, 5.828, 24.107], [6.382, 7.033, 21.361], [1.002, 4.389, 25.636], [6.084, 0.475, 19.902], [1.071, 4.576, 18.094], [2.842, 0.96, 19.742], [4.504, 4.383, 25.63], [2.923, 7.341, 21.559], [0.981, 6.267, 21.911], [9.762, 1.991, 23.626], [2.756, 8.487, 25.209], [2.736, 6.229, 19.899], [7.18, 4.372, 17.126], [10.347, 0.884, 19.646], [2.412, 8.983, 20.583], [8.004, 4.384, 25.632], [8.052, 6.146, 22.084], [9.758, 9.961, 23.823], [7.438, 0.447, 17.012], [10.149, 9.233, 21.32], [6.255, 4.708, 23.817], [0.667, 9.451, 19.568], [7.041, 7.592, 17.324], [4.507, 7.19, 25.576], [2.754, 7.238, 23.622], [9.766, 7.24, 23.623], [7.874, 7.974, 20.305], [8.004, 5.823, 24.105], [8.013, 0.794, 21.941], [2.753, 4.711, 23.821], [8.006, 0.573, 24.11], [4.508, 9.632, 25.634], [8.004, 9.633, 25.635], [1.008, 9.637, 25.639], [4.348, 4.672, 20.083], [5.926, 9.464, 16.806], [4.984, 7.632, 14.84], [2.026, 6.848, 15.963], [6.204, 2.519, 15.248], [8.177, 0.335, 19.017], [2.653, 4.212, 11.22], [8.503, 2.455, 18.459], [1.91, 1.905, 14.984], [5.614, 3.174, 19.25], [4.164, 5.151, 18.046], [0.454, 8.515, 16.055], [1.4, 2.366, 18.343], [9.126, 3.996, 14.715], [1.947, 4.173, 14.656], [4.602, 3.214, 21.605], [0.396, 4.852, 16.014], [0.14, 7.287, 19.672], [6.736, 6.165, 15.686], [0.459, 9.986, 12.776], [8.309, 2.438, 16.292], [0.698, 10.422, 14.852], [3.244, 5.912, 14.337], [3.094, 7.198, 17.878], [6.554, 9.323, 13.487], [4.494, 8.944, 18.362], [0.209, 2.518, 16.419], [2.481, 3.62, 20.162], [4.884, 3.327, 17.13], [4.693, 10.172, 15.21], [9.08, 5.437, 19.34]]}, "structure_after_r2SCAN": {"cell_angstrom": [10.5, 10.5, 31.0], "elements": "Si Si Si O O Si O Si O O O O O Si O Si O Si O O O Si O O Si O O O O O Si Si Si O Si Si O Si O O O O Si O Si O O O O O Si Si O O O Si Si O O O Si O O Si O O O O O O O O O O Hf O Hf Hf Hf O O Hf O O O O O O Hf Hf O Hf Hf O O Hf Hf O O Hf Hf Hf O O O Hf O Hf O Hf Hf O O O O O Hf O O Hf O O O O O O O O O O Hf O O O O O Hf O O Hf O O O Hf Dy O O O Dy O O Dy O O Dy Dy O O O Dy O Dy Dy Dy O Dy Dy O O O O Dy O O", "tags": "011111111000010101011101111100100011001111100111110000000001000010010111211122221121122112212122121221212111221211121122111121211211222121222221111111111111111111111111111111", "positions_angstrom": [[6.223, 4.49, 6.729], [5.261, 4.55, 9.36], [9.01, 2.266, 11.024], [2.365, 0.945, 12.66], [0.055, 7.968, 13.536], [2.395, 5.256, 9.936], [3.71, 5.024, 8.952], [9.115, 7.323, 13.114], [8.081, 7.253, 14.312], [4.187, 0.811, 6.078], [7.568, 8.087, 6.18], [6.368, 3.982, 8.257], [7.666, 4.291, 5.981], [5.648, 3.766, 14.142], [9.73, 7.758, 7.661], [3.309, 10.495, 11.792], [4.166, 2.169, 8.273], [7.049, 9.036, 11.942], [9.373, 4.705, 7.916], [9.772, 1.076, 11.745], [4.042, 9.385, 12.73], [4.995, 9.229, 14.025], [4.89, 8.663, 6.534], [9.11, 5.796, 12.462], [8.396, 4.469, 13.123], [5.816, 5.922, 9.96], [6.806, 4.751, 13.515], [3.905, 8.007, 9.594], [3.679, 10.112, 8.372], [10.27, 10.38, 7.389], [7.501, 0.211, 9.517], [9.988, 9.17, 8.403], [6.169, 7.696, 6.989], [6.127, 0.39, 8.554], [5.445, 7.476, 9.855], [4.134, 4.138, 11.813], [9.416, 6.224, 5.632], [9.2, 7.764, 6.127], [1.074, 4.982, 9.115], [4.291, 5.641, 12.323], [4.871, 4.873, 15.105], [6.001, 8.041, 11.249], [2.277, 8.318, 9.902], [8.571, 9.499, 9.08], [10.389, 3.931, 8.928], [8.241, 3.183, 12.141], [8.16, 1.68, 9.735], [9.942, 3.399, 10.34], [1.987, 6.803, 10.429], [1.823, 9.25, 17.521], [9.216, 4.729, 6.285], [3.746, 9.859, 6.752], [6.428, 7.874, 8.613], [5.076, 3.48, 6.124], [2.205, 9.547, 6.212], [0.645, 10.102, 6.056], [0.906, 2.618, 6.386], [0.977, 9.071, 9.023], [0.717, 1.18, 5.584], [5.128, 3.564, 10.637], [3.995, 2.358, 6.652], [5.842, 6.102, 6.691], [2.51, 2.918, 6.26], [4.596, 0.791, 9.035], [4.229, 0.684, 10.626], [0.59, 2.769, 8.006], [10.373, 3.712, 5.71], [2.204, 9.441, 11.102], [10.183, 8.895, 5.361], [8.573, 8.453, 12.016], [7.035, 10.351, 11.023], [4.536, 3.163, 13.097], [9.823, 5.249, 23.432], [4.47, 1.21, 21.577], [7.706, 4.519, 19.052], [3.021, 2.544, 16.602], [1.074, 1.114, 23.724], [6.323, 9.023, 24.821], [2.819, 3.776, 24.824], [6.323, 10.497, 23.432], [4.539, 6.476, 21.545], [9.806, 2.394, 21.045], [6.323, 2.524, 23.239], [1.116, 1.675, 21.654], [4.842, 8.903, 20.94], [4.571, 2.48, 25.197], [1.073, 2.485, 25.197], [7.827, 3.741, 20.933], [6.261, 2.47, 21.005], [9.823, 3.778, 24.824], [2.824, 10.499, 23.438], [9.705, 7.889, 21.117], [6.32, 3.775, 24.823], [9.786, 7.012, 16.47], [1.073, 7.733, 25.197], [9.826, 9.027, 24.826], [4.334, 10.488, 19.747], [2.823, 2.527, 23.238], [9.627, 9.514, 17.805], [4.573, 1.113, 23.723], [4.571, 6.361, 23.717], [8.821, 7.66, 18.033], [6.326, 7.773, 23.235], [0.107, 3.981, 20.28], [8.069, 2.48, 25.195], [0.883, 5.665, 19.55], [6.309, 6.135, 19.647], [2.919, 2.572, 21.125], [8.074, 7.73, 25.19], [1.072, 6.366, 23.721], [6.44, 7.582, 20.984], [1.069, 4.927, 25.25], [6.12, 0.919, 19.559], [1.122, 5.011, 17.74], [2.961, 1.493, 19.389], [4.572, 4.921, 25.245], [2.997, 7.85, 21.182], [1.065, 6.767, 21.542], [9.829, 2.529, 23.24], [2.824, 9.025, 24.824], [2.856, 6.755, 19.495], [7.315, 4.659, 16.989], [10.51, 1.272, 19.243], [2.446, 9.526, 20.319], [8.071, 4.922, 25.246], [8.11, 6.726, 21.701], [9.825, 10.499, 23.437], [7.582, 0.771, 16.964], [10.074, 9.74, 20.83], [6.322, 5.246, 23.432], [0.796, 9.853, 19.155], [7.076, 7.897, 17.055], [4.574, 7.728, 25.19], [2.822, 7.776, 23.237], [9.834, 7.779, 23.238], [7.887, 8.553, 19.88], [8.072, 6.361, 23.719], [8.079, 1.272, 21.439], [2.82, 5.249, 23.435], [8.073, 1.111, 23.724], [4.575, 10.17, 25.248], [8.072, 10.171, 25.249], [1.075, 10.175, 25.254], [4.442, 5.176, 19.808], [6.093, 9.827, 16.646], [4.897, 7.777, 14.839], [2.028, 7.11, 15.684], [6.242, 2.73, 15.211], [8.29, 0.489, 19.012], [2.616, 4.172, 11.154], [8.516, 2.753, 18.537], [1.873, 2.17, 14.788], [5.746, 3.594, 19.122], [4.328, 5.516, 17.739], [0.502, 8.788, 15.84], [1.41, 2.805, 18.111], [9.097, 4.166, 14.544], [1.906, 4.4, 14.388], [4.63, 3.751, 21.337], [0.358, 5.162, 15.7], [0.253, 7.743, 19.32], [6.694, 6.339, 15.563], [0.445, 10.105, 12.65], [8.383, 2.704, 16.288], [0.658, 10.672, 14.673], [3.247, 6.074, 14.147], [3.313, 7.584, 17.427], [6.523, 9.388, 13.434], [4.595, 9.346, 18.118], [0.213, 2.845, 16.235], [2.572, 4.163, 19.843], [4.922, 3.556, 17.002], [4.734, 10.37, 15.1], [9.179, 5.928, 19.137]]}, "notes_on_the_results": {"known_limit": "Where our DFT code holds a lanthanide's 4f shell in the core, it uses pslibrary's PAW files with an added f projector. That projector was set by agreement with VASP, so a repeat in VASP isn't wholly independent. "}, "run_times": ["melt and quench of 2 cells with the learned potential PET-MAD, 64 runs (174 atoms): 2,479 to 5,408 s each on 4 vCPUs (AMD EPYC, Intel Xeon).", "r²SCAN relaxation in our DFT code, 127 runs (174 atoms): 151 to 1,354 s each on 16 vCPUs (AMD EPYC, Intel Xeon).", "HSE06 single point in our DFT code, 4 runs (174 atoms): 646 to 1,273 s each on 16 vCPUs (AMD EPYC, Intel Xeon)."]}